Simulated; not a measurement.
{"formula": "Li2BeSiS4", "space_group": "I-4", "property": "spin–orbit splittings at the band edges", "method": {"name": "r²SCAN with spin–orbit coupling", "program": "dft", "known_error": "In our tests on 11 semiconductors with no atom heavier than tellurium, r²SCAN's split-off energies were typically 5% under the measured ones (in Carrier and Wei, arXiv:cond-mat/0403409), while its gaps are usually too narrow, and its spin splittings have had only one test against measurement (Sakano et al., arXiv:1205.3005)."}, "notes": ["The bands, and so the gap, were made self-consistent with spin–orbit coupling, with no atom moved.", "The remaining notes are on the crystal's structure and ground state.", "The gap in r²SCAN is typically 20 to 30% too narrow, by our tests."], "structure": {"cell": {"a": 5.488, "c": 9.454}, "sites": [["Li", "2a", 0, 0, 0], ["Li", "2c", 0, 0.5, 0.25], ["Be", "2b", 0, 0, 0.5], ["Si", "2d", 0, 0.5, 0.75], ["S", "8g", 0.2033, 0.2516, 0.6226]], "relaxed_in": "r²SCAN", "starting_structure": "a calculated one from the Alexandria database"}, "values": {"r²SCAN_gap_without_the_coupling_eV": 3.66, "r²SCAN_gap_with_the_coupling_eV": 3.66, "valence_top_at": "Γ", "conduction_bottom_at": "Γ", "valence_spin_splitting_meV": 0, "valence_spin_splitting_coefficient_α_eV_Å": 0.05, "conduction_spin_splitting_meV": 0, "conduction_spin_splitting_coefficient_α_eV_Å": "under 0.05"}, "ground_state": {"method": "r²SCAN", "program": "dft", "energy_above_hull_meV_per_atom": 0, "magnetic_order": "none"}, "notes_on_the_results": {"notes": ["Without the coupling, the valence edge at Γ has three levels within 278 meV. With it, the second pair of levels there lies 255 meV lower than the first, and the third 317 meV lower. The closest fit to one threefold level has a split-off energy of 85 meV. That doesn't count as a value, since unrelated levels can fit an energy so far under their spread by chance.", "Without the coupling, the conduction edge isn't a threefold level that lies clear of the other bands, so it gets no split-off energy.", "Spins at the valence edge: the band's two branches lie within 1 meV of each other. Near Γ they part by 2αk, with a linear coefficient α of 0.05 eV Å across [0 0 1] and next to nothing along it. The spins turn the opposite way to k as k goes round the point, in Dresselhaus's pattern. Their component along any one axis makes up at most 50% of their squared length, with each direction of k weighted by its splitting squared. Rashba's pattern makes up 0% of the spins' squared length, with the same weights.", "Spins at the conduction edge: the band's two branches lie within 1 meV of each other. Near Γ they have no splitting that is linear in k, or one with a coefficient under 0.05 eV Å."]}, "run_times": {"this_property": ["r²SCAN+SOC single point with band energies (8 atoms, 75 k-points, with a search for the band edges over many further k-points): 13 s on 16 vCPUs (AMD EPYC)."]}}